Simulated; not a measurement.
{"fragment": "CH3CH2C", "formula": "C3H5", "face": "Ni₂Al₃(10-11)", "about": "Part of a network of reactions for the thermal atomic layer deposition of Ni2Al3 on itself. The slab was cut from the crystal at rev-vdW-DF2's lattice (a = 4.023, c = 4.895 Å), and is 8.5 Å thick, with its lowest 56% of atoms held and Al outermost. In rev-vdW-DF2 it had the lowest surface energy of 27 endings of 9 low-index faces that aren't polar, each in its smallest cell, at chemical potentials midway between those of the film's equilibria with its two neighbouring solids. In rev-vdW-DF2's tests of this slab with Cl, CO and an adatom, a finer k-mesh than the energies' moved an energy of adsorption by up to 0.01 eV (0.9%), a wider cell (where the site was the same) by 0.01 eV (0.9%), and more held layers by 0.04 eV (2.9%), where the percentages are of those energies' mean size.", "method": "Plane-wave PAW DFT. rev-vdW-DF2 made the structures and vibrations, from starts that learned potentials proposed, and r²SCAN+rVV10, optB88-vdW and RPBE are single points on those structures. optB88-vdW is close kin to rev-vdW-DF2, so their agreement shows little, and RPBE has no dispersion, so it binds large fragments too weakly. A star marks what is adsorbed. Each fragment is alone in its cell on a clean face, where a film that grows is crowded and rough. Energies are electronic, with no zero-point energy unless they say so. The slab is Al60Ni30, with its lowest 50 atoms held, in a cell of 1.21 nm² by 25 Å, with a dipole correction. Its k-mesh is 2×2 shifted for structures and 3×3 for energies, which are extrapolated from a Gaussian smearing of 0.2 eV. Each energy had a search for lower electronic states. rev-vdW-DF2's also tested for a magnet, and the other methods have spin only where it found one. Free molecules and solids were relaxed in rev-vdW-DF2 too, in cells and meshes of their own, and each method has one cutoff for them and the slab. Atoms count as bonded within 1.22 times the sum of their covalent radii plus 0.1 Å, and hollows of different stacking aren't told apart. Wavenumbers are with the slab held still, so by the reduced mass the stretch of a bond to one of its atoms is too low, by up to about half where that atom is much the lighter.", "search": "The learned potential PET-MAD relaxed 112 starts, which were made by docking it at random sites. It then tried 64 changes to the lowest. Another learned potential relaxed 144 more starts. DFT relaxed 5 of the proposed structures.", "known_errors": ["Against 9 binding energies of H, O and small molecules on Ru, Rh and Ir, derived from measurements, the mean absolute error was 0.33 eV (29% of the mean size) in rev-vdW-DF2, 0.49 (43%) in r²SCAN+rVV10, 0.33 (29%) in optB88-vdW and 0.29 (25%) in RPBE. In rev-vdW-DF2, all of them were too strong. RPBE's error is mostly that of NH₃ and two alkanes, which it binds too weakly or not at all. In rev-vdW-DF2, 7 differences between them of over 0.2 eV (0.61 on average) were 25% off, and 100% had the right sign. So rev-vdW-DF2 missed our pass mark (0.2 eV and 25%, with differences under 50% off and 85% right in sign). Trends between faces are barely tested. No measured case had a halogen, a precursor or a large ligand, or was on Mo or a compound.", "A random 75 early fragments were searched again, about three times as hard and from another seed. In rev-vdW-DF2 that found a state over 0.1 eV lower (3% of a mean formation energy) in 6 of them, by at most 0.8 eV. The larger ones among them had had about 50 to 65 starts on PET-MAD, where later ones have 112."], "formation_energy_eV": {"reaction": "3 CH4(g) → CH3CH2C* + 3.5 H2(g)", "rev-vdW-DF2": 1.47, "r²SCAN+rVV10": 1.61, "optB88-vdW": 1.39, "RPBE": 2.32, "range": "0.93 eV, 55% of their mean size (0.22 eV without RPBE)", "signs": "agree"}, "in_rev-vdW-DF2": {"bonded": "C to 4 Al", "bonds_to_the_slab_Å": {"C1–Al(s)": [2.06, 2.07, 2.13, 2.13]}, "own_bonds_Å": {"C1–C2": 1.56, "C2–H3": 1.11, "C2–H4": 1.11, "C2–C5": 1.53, "C5–H6": 1.1, "C5–H7": 1.1, "C5–H8": 1.1}, "bader_charge_e": -2.27, "bader_charges_e": {"C1": -2.24, "C2": 0.06, "H3": -0.03, "H4": -0.03, "C5": 0.01, "H6": -0.02, "H7": -0.03, "H8": -0.0}, "work_function_eV": {"clean": 3.87, "with_it": 3.7}, "largest_move_of_a_slab_atom_Å": 0.09, "wavenumbers_cm-1": "30 87 129 223 269 361 417 561 767 867 1014 1045 1058 1249 1286 1348 1429 1440 1443 2875 2892 2909 2966 2990", "poses_and_their_eV_above_it_on_the_structures_mesh": [["C to 4 Al", 0.0], ["C to 4 Al", 0.02]], "structure_Å": "C1 0.00 0.00 0.94; C2 0.04 0.07 2.49; H3 1.09 0.16 2.85; H4 -0.45 0.99 2.85; C5 -0.60 -1.13 3.18; H6 -0.10 -2.07 2.90; H7 -1.67 -1.22 2.91; H8 -0.55 -1.05 4.28; Al(s) -1.66 0.97 0.02; Al(s) 1.64 -1.00 0.02; Al(s) 0.93 1.57 -0.04; Al(s) -0.94 -1.57 -0.02"}, "run_times": ["a search for a fragment's poses with the learned potential PET-MAD (98 atoms): 414 s on 16 vCPUs (AMD EPYC).", "relaxations with a learned potential, and not DFT (98 atoms): 34 s on one shared H100.", "rev-vdW-DF2 relaxation of a slab, 6 runs (90 to 98 atoms): 31 to 333 s each on 16 vCPUs (AMD EPYC, Intel Xeon).", "rev-vdW-DF2 single point on a slab, with a search for lower electronic states, 3 runs (90 to 98 atoms): 43 to 650 s each on 16 vCPUs (AMD EPYC, Intel Xeon).", "r²SCAN+rVV10 single point on a slab, with a search for lower electronic states, 2 runs (90 to 98 atoms): 135 to 311 s each on 16 vCPUs (AMD EPYC, Intel Xeon).", "optB88-vdW single point on a slab, with a search for lower electronic states, 2 runs (90 to 98 atoms): 32 to 52 s each on 16 vCPUs (AMD EPYC).", "RPBE single point on a slab, with a search for lower electronic states, 2 runs (90 to 98 atoms): 42 to 59 s each on 16 vCPUs (AMD EPYC, Intel Xeon).", "rev-vdW-DF2 force constants of an adsorbate by finite differences in the DFT code, 2 runs (98 atoms): 508 to 678 s each on 16 vCPUs (AMD EPYC, Intel Xeon)."]}